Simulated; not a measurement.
{"formula": "InAlSe3", "space_group": "Cmc2_1", "property": "infrared spectrum", "method": {"name": "r²SCAN+rVV10, from the harmonic vibrations at Γ and the Born charges, with the response to a field in r²SCAN", "program": "dft", "known_error": "In our tests of r²SCAN on 200 measured infrared and Raman lines of 41 crystals, half of the frequencies were within 1.6% and nine in ten within 7%, soft ones worst, but no intensity was compared with a measurement."}, "notes": ["By symmetry, the optical modes are 5A2, seen in Raman spectra alone; and 9A1 + 4B1 + 9B2, seen in both Raman and infrared spectra.", "Only a few kinds of bond are examined in naming a mode's motion, so it may also stretch others.", "The lines are at their harmonic, transverse frequencies. Stability away from Γ wasn't calculated. Intensities are areas, averaged over directions and for a mole of the formula as it's written. A relative one has the largest as 100, and is null where symmetry forbids the line. Brackets give the direction of the field that is absorbed. Only the main shares of the kinetic energy are given.", "The remaining notes are on the crystal's structure and ground state.", "The gap in r²SCAN+rVV10 is typically 20 to 30% too narrow, by our tests."], "caution": "Some of these results are doubtful; see the notes after them.", "values": {"infrared_active_lines": 22, "strongest_line_cm-1": 388, "its_intensity_km_per_mol": 427, "total_intensity_km_per_mol": 1472, "highest_polar_longitudinal_frequency_cm-1": 420, "lines": [{"frequency_cm-1": 34, "symmetry": "A2", "relative_intensity": null, "raman_active": true, "kinetic_energy": "Se 50%, In 45%"}, {"frequency_cm-1": 46, "symmetry": "B2 (∥ b)", "relative_intensity": 0, "raman_active": true, "kinetic_energy": "Se 67%, In 24%"}, {"frequency_cm-1": 64, "symmetry": "A1 (∥ c)", "relative_intensity": 0, "raman_active": true, "kinetic_energy": "Se 77%, Al 18%"}, {"frequency_cm-1": 81, "symmetry": "A1 (∥ c)", "relative_intensity": 1, "raman_active": true, "kinetic_energy": "In 56%, Se 43%"}, {"frequency_cm-1": 82, "symmetry": "A2", "relative_intensity": null, "raman_active": true, "kinetic_energy": "Se 64%, Al 19%, In 17%"}, {"frequency_cm-1": 87, "symmetry": "B2 (∥ b)", "relative_intensity": 1, "raman_active": true, "kinetic_energy": "Se 61%, In 26%"}, {"frequency_cm-1": 88, "symmetry": "B1 (∥ a)", "relative_intensity": 2, "raman_active": true, "kinetic_energy": "Se 59%, In 23%, Al 17%"}, {"frequency_cm-1": 90, "symmetry": "A1 (∥ c)", "relative_intensity": 8, "raman_active": true, "kinetic_energy": "Se 72%, In 24%"}, {"frequency_cm-1": 107, "symmetry": "B1 (∥ a)", "relative_intensity": 8, "raman_active": true, "kinetic_energy": "Se 93%"}, {"frequency_cm-1": 110, "symmetry": "A2", "relative_intensity": null, "raman_active": true, "kinetic_energy": "Se 99%"}, {"frequency_cm-1": 116, "symmetry": "A1 (∥ c)", "relative_intensity": 8, "raman_active": true, "kinetic_energy": "Se 78%, In 20%"}, {"frequency_cm-1": 120, "symmetry": "B2 (∥ b)", "relative_intensity": 1, "raman_active": true, "kinetic_energy": "Se 80%, In 19%"}, {"frequency_cm-1": 139, "symmetry": "B2 (∥ b)", "relative_intensity": 5, "raman_active": true, "kinetic_energy": "In 51%, Se 48%"}, {"frequency_cm-1": 155, "symmetry": "A1 (∥ c)", "relative_intensity": 32, "raman_active": true, "kinetic_energy": "Se 67%, In 31%"}, {"frequency_cm-1": 173, "symmetry": "B2 (∥ b)", "relative_intensity": 2, "raman_active": true, "kinetic_energy": "Se 76%, In 24%"}, {"frequency_cm-1": 176, "symmetry": "B1 (∥ a)", "relative_intensity": 43, "raman_active": true, "kinetic_energy": "Se 60%, In 39%"}, {"frequency_cm-1": 177, "symmetry": "A2", "relative_intensity": null, "raman_active": true, "kinetic_energy": "Se 63%, In 37%"}, {"frequency_cm-1": 186, "symmetry": "A1 (∥ c)", "relative_intensity": 7, "raman_active": true, "kinetic_energy": "Se 86%"}, {"frequency_cm-1": 186, "symmetry": "B2 (∥ b)", "relative_intensity": 2, "raman_active": true, "kinetic_energy": "Se 92%"}, {"frequency_cm-1": 210, "symmetry": "B2 (∥ b)", "relative_intensity": 7, "raman_active": true, "kinetic_energy": "Se 80%, In 20%"}, {"frequency_cm-1": 212, "symmetry": "A1 (∥ c)", "relative_intensity": 7, "raman_active": true, "kinetic_energy": "Se 78%, In 20%"}, {"frequency_cm-1": 311, "symmetry": "A2", "relative_intensity": null, "raman_active": true, "kinetic_energy": "Al 75%, Se 25%", "motion": "stretches Al–Se"}, {"frequency_cm-1": 311, "symmetry": "B1 (∥ a)", "relative_intensity": 81, "raman_active": true, "kinetic_energy": "Al 75%, Se 25%", "motion": "stretches Al–Se"}, {"frequency_cm-1": 340, "symmetry": "B2 (∥ b)", "relative_intensity": 29, "raman_active": true, "kinetic_energy": "Al 78%, Se 21%", "motion": "stretches Al–Se"}, {"frequency_cm-1": 351, "symmetry": "A1 (∥ c)", "relative_intensity": 0, "raman_active": true, "kinetic_energy": "Al 77%, Se 21%", "motion": "stretches Al–Se"}, {"frequency_cm-1": 388, "symmetry": "A1 (∥ c)", "relative_intensity": 100, "raman_active": true, "kinetic_energy": "Al 84%, Se 15%", "motion": "stretches Al–Se"}, {"frequency_cm-1": 399, "symmetry": "B2 (∥ b)", "relative_intensity": 0, "raman_active": true, "kinetic_energy": "Al 85%", "motion": "stretches Al–Se"}]}, "structure": {"cell": {"a": 3.927, "b": 20.327, "c": 6.438}, "sites": [["In", "4a", 0, 0.1652, 0], ["Al", "4a", 0, 0.3828, 0.0633], ["Se", "4a", 0, 0.0638, 0.7053], ["Se", "4a", 0, 0.2784, 0.2465], ["Se", "4a", 0, 0.3973, 0.6995]], "relaxed_in": "r²SCAN+rVV10", "starting_structure": "a calculated one from the Alexandria database"}, "ground_state": {"method": "r²SCAN+rVV10", "program": "dft", "energy_above_hull_meV_per_atom": 8, "magnetic_order": "none"}, "notes_on_the_results": {"notes": ["The second strongest line, at 311 cm⁻¹, is 81% as strong as the strongest, so a small error could make them change places.", "The Born charges, as means over directions and each element's atoms, are 3.46 for In, 2.38 for Al and −1.95 for Se. A line's dipole needn't follow from the mean Born charges, since their principal values run from 2.49 to 3.95 for In, from 1.30 to 3.19 for Al and from −2.84 to −0.89 for Se.", "The remaining notes are on the crystal's structure and ground state.", "The crystal lies 8 meV per atom above another structure of this formula, one from the Materials Project in space group P6_1."]}, "run_times": {"this_property": ["r²SCAN+rVV10 finite-difference Γ-point phonons with their ground state (10 atoms, 60 k-points): 48 s on 16 vCPUs (AMD EPYC).", "r²SCAN DFPT permittivity and Born charges with their ground state (10 atoms, 60 k-points, further k-points of its own for the field's response): 41 s on 16 vCPUs (AMD EPYC).", "Together these used 24 vCPU-minutes."]}}